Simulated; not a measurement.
{"formula": "Cs2Li2SnBr6", "space_group": "C2/m", "property": "relaxed structure and formation energy", "method": {"name": "r²SCAN+rVV10", "program": "dft"}, "notes": ["The values with spin–orbit coupling rest on a further run, with no atom moved. All the others leave it out.", "The hull is built from a list of measured and predicted phases of these elements, in the same method. Most of those were relaxed by a learned potential and then loosely by DFT, which in a few left the potential's cell as it was.", "A label such as Br1 counts that element's sites, in the structure's order.", "The formation energy is relative to bcc Cs, bcc Li, grey Sn and solid Br₂.", "Our list of phases has no other structure of this formula, so none was compared.", "The gap of a halide in r²SCAN+rVV10 is typically 25 to 35% too narrow, by our tests."], "structure": {"cell": {"a": 13.703, "b": 7.865, "c": 8.116, "beta": 116.59}, "sites": [["Cs", "4i", 0.2193, 0, 0.6895], ["Li", "4i", 0.4335, 0, 0.2573], ["Sn", "2a", 0, 0, 0], ["Br", "4i", 0.241, 0, 0.1554], ["Br", "8j", 0.0406, 0.2498, 0.2955]], "relaxed_in": "r²SCAN+rVV10", "before_relaxation": {"source": "a calculated one from the Alexandria database", "space_group": "C2/m", "cell": {"a": 13.801, "b": 8.053, "c": 8.63, "beta": 116.6}, "sites": [["Cs", "4i", 0.2099, 0, 0.6821], ["Li", "4i", 0.4361, 0, 0.2362], ["Sn", "2a", 0, 0, 0], ["Br", "4i", 0.2405, 0, 0.127], ["Br", "8j", 0.0428, 0.2471, 0.2862]]}}, "values": {"formation_energy_eV_per_atom": -1.557, "energy_above_hull_meV_per_atom": 66, "cohesive_energy_eV_per_atom": 3.12, "band_gap_eV": 3.21, "gap_is_direct": false, "least_direct_gap_eV": 3.47, "density_g_per_cm3": 3.73, "volume_Å3_per_atom": 35.56, "magnetic_order": "none", "formation_energy_with_spin_orbit_eV_per_atom": -1.551, "band_gap_with_spin_orbit_eV": 3.15, "least_direct_gap_with_spin_orbit_eV": 3.4, "dimensions_of_bonding": 3, "is_polar": false, "nearest_neighbours_Å": {"Li–Br": 2.39, "Sn–Br": 2.95, "Cs–Br": 3.62}, "neighbours": {"Cs": "10 Br at 3.62 to 4.48 Å and 1 Li at 4.21 Å [2 more Br at 5.30 Å]", "Li": "3 Br at 2.39 Å [LiBr₃ trigonal plane]", "Sn": "6 Br (4 at 2.95 and 2 at 2.96 Å) [SnBr₆ octahedron, angles 83 to 97°]", "Br1": "1 Li at 2.39 Å, 1 Sn at 2.96 Å and 4 Cs (1 at 3.66, 2 at 4.09 and 1 at 4.48 Å)", "Br2": "1 Li at 2.39 Å, 1 Sn at 2.95 Å and 3 Cs (1 at 3.62, 1 at 3.79 and 1 at 4.12 Å)"}, "shortest_distances_of_other_pairs_Å": {"Li–Li": 3.52}, "lowest_mixture_of_other_formulas": [{"formula": "Cs4SnBr6", "space_group": "R-3c", "share_of_atoms": 0.429, "formation_energy_eV_per_atom": -1.741, "structure_is_by_analogy": true}, {"formula": "LiBr", "space_group": "Fm-3m", "share_of_atoms": 0.364, "formation_energy_eV_per_atom": -1.736, "structure_is_from": "the Materials Project"}, {"formula": "CsSn2Br5", "space_group": "I4/mcm", "share_of_atoms": 0.208, "formation_energy_eV_per_atom": -1.18, "structure_is_from": "the Materials Project"}], "energy_above_that_mixture_meV_per_atom": 66}, "notes_on_the_results": {"notes": ["DFT reaches this structure both by itself and after a learned potential has taken the relaxation's first steps. No distortion of lower symmetry was looked for, except any that an order of spins or orbitals brings, so the crystal may be unstable against one.", "Through its 3 Br, Li shares corners with 3 Sn. Through its 6 Br, Sn shares corners with 6 Li. That count leaves out Cs.", "No moments survive from a start with parallel spins.", "The band gap is indirect, from a point near k = (0.02, 0.43, −0.5) to the zone-boundary point k = (1, 0, −0.5). The least direct gap lies at the zone-boundary point k = (0.5, 0.5, 0). Here k is in the reciprocal axes of the conventional cell."], "on_the_method": {"known_error": "On compounds with a large volume per atom in our tests, it missed measured formation enthalpies by 0.06 eV per atom and volumes by 1.7% on average. Its competing phases and elements may have used any of our builds. Put on one zero, their energies agreed within 0.13 meV per atom in nine of ten, but about one magnetic run in fifty ended in another state."}}, "run_times": {"relaxation_and_ground_state": ["The learned potential PET-MAD, first guess at the structure, which DFT may not use (11 atoms): 13 s on 4 vCPUs (AMD EPYC).", "r²SCAN+rVV10 single point, 3 runs (11 atoms): from 9 s (3×3×3 k-mesh) to 16 s (24 k-points, spin-polarised) on 4 vCPUs (Intel Xeon), summing to 40 s.", "r²SCAN+rVV10 relaxation, 3 runs (11 atoms): from 9 s (24 k-points, 2 steps) to 15 s (120 k-points, 2 steps) on 16 vCPUs (Intel Xeon), summing to 38 s.", "r²SCAN+rVV10 relaxation (11 atoms, 16 k-points, 5 steps): 17 s on 4 vCPUs (Intel Xeon).", "r²SCAN+rVV10 single point with band energies, 3 runs (11 atoms, 3×3×3 k-mesh): from 7 s (bands at 78 k-points) to 18 s (bands at 74 k-points) on 16 vCPUs, summing to 37 s.", "r²SCAN+rVV10+SOC single point with band energies (11 atoms, 3×3×3 k-mesh, bands at 9 k-points): 18 s on 16 vCPUs (Intel Xeon).", "Together these used 29 vCPU-minutes."]}}